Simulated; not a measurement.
{"formula": "K2CuNiF6", "space_group": "P4/mmm", "property": "magnetic ordering temperature, exchange couplings and magnons", "method": {"name": "r²SCAN+U (U = 3 eV on Cu and 2.4 eV on Ni) fit to collinear orders' energies, with a classical Monte Carlo", "program": "The DFT code and UppASD 6.0.2", "known_error": "On oxides and fluorides with a U it was mostly too low, and came within a quarter of the measured ordering temperature for 7 of 9 in our first test but only 1 of 11 in a second, where it gave 0.1 to 2 times the measured one, and it was far too high for a ferromagnetic iodide."}, "notes": ["These values belong to the calculated collinear order, which may well not be the real one, and another order would have others.", "The couplings are from the energies of collinear orders, with the relaxed crystal held. 14 runs were made, in cells of up to 20 atoms. The k-meshes have 32 to 64 points.", "The Curie–Weiss temperature is much rougher than an ordering temperature, and can have the wrong sign where couplings compete.", "With a U the couplings and magnons may still be too strong. Classical spins order too low, which can hide that in the temperature.", "The remaining notes are on the crystal's structure and ground state.", "In our tests on five chlorides and bromides, the gap in r²SCAN with a U was up to 1.5 eV too narrow. We have tested no fluoride, whose gap may be several eV too narrow.", "r²SCAN+U can choose the wrong magnetic order, or give one to a crystal that really has none.", "Where Cu is beyond divalent, the gap and the moments can be false: r²SCAN with a U gave both to LaCuO₃, whose films are paramagnetic metals (Wang et al., arXiv:2504.07369, 2025)."], "caution": "The crystal's structure or ground state is in some doubt; see the notes after the results.", "values": {"neel_temperature_K": null}, "structure": {"cell": {"a": 4.071, "c": 7.823}, "sites": [["K", "2g", 0, 0, 0.2442], ["Cu", "1c", 0.5, 0.5, 0], ["Ni", "1d", 0.5, 0.5, 0.5], ["F", "2e", 0, 0.5, 0.5], ["F", "2f", 0, 0.5, 0], ["F", "2h", 0.5, 0.5, 0.2458]], "relaxed_in": "r²SCAN+U (U = 3 eV on Cu and 2.4 eV on Ni)", "starting_structure": "a calculated one, made by putting other elements into a structure from the Materials Project or the Crystallography Open Database and relaxing it with the learned potential PET-OMat"}, "ground_state": {"method": "r²SCAN+U", "program": "dft", "energy_above_hull_meV_per_atom": 17, "magnetic_order": "antiferromagnetic", "kind_of_order_is_decided_in_this_method": false}, "notes_on_the_results": {"notes": ["Without a U, this fit gave KCuF₃ five times its measured temperature, so with spins on Cu none of the figures below is given as a value.", "They are fitted to E = −Σ J e·e over pairs of unit vectors, so a positive J favours parallel spins. There are 7 couplings, out to 7.0 Å, which take in those of longer bonds. Of the couplings, 1 is too small to tell from none, and taken as none. The fit misses the energies by 0.15 meV per spin, where those energies span 60 meV per spin. The spins are Cu 1.0 and Ni 2.0 μB, by the orders' net moments.", "The chief couplings in meV, each with the first atom's number of such neighbours and how their spins lie: Cu–Ni −18.7 (2 at 3.91 Å, opposed), −0.20 (8 at 5.65 Å, parallel); Cu–Cu −0.6 (4 at 4.07 Å, opposed), −0.33 (4 at 5.76 Å, parallel); Ni–Ni −10.8 (4 at 4.07 Å, opposed), −0.18 (4 at 5.76 Å, parallel).", "All of one atom's couplings add up to: Cu +36.7, Ni +78.3 meV. In such a sum each counts as positive where it favours this order. In the model, parallel spins lie 60 meV per spin above this order, with the structure held.", "In the model this order is stable against every small turn, so no spiral, canting or other order lies lower.", "In a classical Monte Carlo (UppASD) it orders at 149 K, against 244 K in mean field. The Curie–Weiss temperature is −259 K for these classical spins.", "Magnons, by UppASD's linear spin-wave theory without anisotropy: their band is 78 meV wide, and long waves travel at 37 km/s in the fastest direction and 20 in the slowest.", "With the same couplings, quantum spins that all had one S would have mean-field and Curie–Weiss temperatures (S + 1)/S times as large as these classical ones. But the model's moments differ in size, and if the real spins do too, no such factor holds.", "The remaining notes are on the crystal's structure and ground state.", "The magnetic order is undecided, since a last start reached a state below the one that is given, and no other orders were tried there.", "Relaxed from bonds that are long and short in turn from ion to ion, which the starting structure's symmetry forbids, the crystal reaches a state with opposed spins that lies 75 meV per Cu or Ni atom below the state that is given, with a gap of about 2.7 eV. That shifts atoms by up to 0.15 Å, and the gain includes any tilts or other moves that come with it. So it would distort, and the values are the undistorted crystal's."]}, "run_times": {"this_property": ["r²SCAN+U single point, 14 runs (spin-polarised): from 12 s (10 atoms, 64 k-points) to 31 s (20 atoms, 32 k-points) on 4 vCPUs, summing to 5.1 min.", "UppASD, classical Heisenberg Monte Carlo temperature scan with the model's ground state and spin waves (4 spins and 36 couplings per cell, supercells of some thousands of spins): 26 s on 16 vCPUs (AMD EPYC).", "Together these used 27 vCPU-minutes."]}}